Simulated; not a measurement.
{"formula": "Mn2CrSbO6", "space_group": "P2_1/c", "property": "orbital make-up of the electronic states", "method": {"name": "r²SCAN+U (U = 1.7 eV on Mn and 1 eV on Cr), with Löwdin's projections of the states", "program": "our DFT code", "known_error": "In our tests on eleven compounds of Cr to Ni, VASP's U, which acts on other orbitals than our DFT code's, gave the d states 1 to 9 points more of the valence edge, in one made the lowest empty state another band's, and moved the d states' centre up by up to 0.4 eV and the anion's p down by up to 0.6 in the five where those were compared, while another choice of orbitals often changes a share by 10 to 60% of itself."}, "notes": ["Our DFT code projects the states on free atoms' orbitals, made orthogonal by Löwdin's method, and our own script averages over energy, so counts and shares are approximate.", "A shell's centre is the mean energy of the middle 80% of its filled states, over all its element's atoms, and its marks are the means around their 10% and 90% points. Its count includes its share of the bonds, so a formally empty shell has one too.", "What a shell has below the lowest energy that is counted, as in the 2s bands of N, O and F, is left out, so its count can be short.", "Energies are from the valence-band top, and states are counted down to −12 eV, or −17 for Sb 5s. A shell may have gaps between its marks, so its centre is a mean and needn't be a level. Weight in a distant band can pull a mark far out, and the centre too.", "The U lowers the filled states of the shell that it acts on and raises the empty ones, so these figures depend on its size.", "The shares of the highest filled and the lowest empty state are means over any states that are degenerate with them. Those within 0.3 eV can differ, since a flatter band nearby can outweigh that state.", "The rest of the states lies in shells that aren't named, such as most elements' outer s, or in no orbital, as between the atoms. Most metals' empty p shells aren't projected on, so their neighbours' counts and shares take in part of that weight.", "These states are calculated without spin–orbit coupling, which would split Sb 5p.", "The remaining notes are on the crystal's structure and ground state.", "In our tests on oxides, the gap in r²SCAN with a U missed measured ones by 0.5 eV on average, and was about as often too wide as too narrow.", "r²SCAN+U can choose the wrong magnetic order, or give one to a crystal that really has none."], "values": {"filled_shells": {"Mn 3d": {"electrons_per_atom": 5.2, "centre_eV": -2.26, "lower_mark_eV": -4.6, "upper_mark_eV": -0.4}, "Cr 3d": {"electrons_per_atom": 4.1, "centre_eV": -2.51, "lower_mark_eV": -5.6, "upper_mark_eV": -0.5}, "Sb 5s": {"electrons_per_atom": 0.7, "centre_eV": -9.09, "lower_mark_eV": -9.3, "upper_mark_eV": -7.0}, "Sb 5p": {"electrons_per_atom": 1.1, "centre_eV": -5.93, "lower_mark_eV": -6.6, "upper_mark_eV": -3.3}, "O 2p": {"electrons_per_atom": 5.1, "centre_eV": -3.62, "lower_mark_eV": -6.3, "upper_mark_eV": -1.1}}, "shares_within_0.3_eV_of_the_valence_band_top_percent": {"O 2p": 47, "Mn 3d": 40, "Cr 3d": 9, "the rest": 3}, "shares_within_0.3_eV_of_the_conduction_band_bottom_percent": {"Cr 3d": 55, "O 2p": 19, "Sb 5s": 12, "Mn 3d": 2, "Sb 5p": 1, "the rest": 12}, "shares_of_the_highest_filled_state_percent": {"O 2p": 49, "Mn 3d": 29, "Cr 3d": 19, "the rest": 2}, "shares_of_the_lowest_empty_state_percent": {"Cr 3d": 56, "O 2p": 17, "Sb 5s": 13, "Mn 3d": 2, "Sb 5p": 1, "the rest": 12}}, "structure": {"cell": {"a": 5.225, "b": 5.375, "c": 9.17, "beta": 124.25}, "sites": [["Mn", "4e", 0.2334, 0.0517, 0.7471], ["Cr", "2a", 0, 0, 0], ["Sb", "2d", 0.5, 0, 0.5], ["O", "4e", 0.1291, 0.1915, 0.4395], ["O", "4e", 0.2472, 0.694, 0.4344], ["O", "4e", 0.3714, 0.0543, 0.2512]], "relaxed_in": "r²SCAN+U (U = 1.7 eV on Mn and 1 eV on Cr)", "starting_structure": "a measured one from the Crystallography Open Database"}, "ground_state": {"method": "r²SCAN+U", "program": "our DFT code", "energy_above_hull_meV_per_atom": 31, "magnetic_order": "antiferromagnetic"}, "run_times": {"this_property": ["Our DFT code, r²SCAN+U single point with density of states (40 atoms, 45 k-points, 539-point k-mesh for the density of states, spin-polarised): 3.1 min on 16 vCPUs (AMD EPYC)."]}}